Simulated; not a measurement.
{"formula": "Cd2Sn2AsP3", "space_group": "C2", "property": "point defect", "of": {"defect": "C on P's site", "site": ["P", "2b", 0, 0.751, 0.5]}, "method": {"name": "DD-RSH-CAM supercell at one k-point, with the atoms held where r²SCAN+rVV10 left them after a search in PBEsol, and corrected for its size", "program": "VASP 6.6.1, with our DFT code for the band gap and the permittivities, and pydefect 0.10.1 for the correction", "known_error": "Four deep acceptors' levels were 0.4 to 1.2 eV deeper than measured."}, "notes": ["Charges from +1 to −1 were calculated, in a supercell of 48 atoms whose images lie 11.1 Å apart. There, at one mean-value k-point, away from Γ, VASP relaxed twelve defect structures with PBEsol, and then, with r²SCAN+rVV10, the best at each charge that the defect held. A relaxation stops, often at its first step in the second functional, once it is predicted to gain under 4 meV more in the first or 8 meV in the second, and that gain is counted. One that runs out of steps may have up to 50 meV left. The size correction (after Kumagai and Oba) uses a static permittivity of 13.9 to 14.3 by axis. Of two sites it is on the one that is lowest at a charge of −1, by 0.07 eV in PBEsol. Its other charges were started only there, and on another site its levels may differ.", "Only the nearest neighbours are listed, so longer bonds may be left out.", "A shallow level's depth isn't the hybrid's own, since the model takes its mass and permittivity from the study in r²SCAN."], "caution": "Some of these results are doubtful; see the notes after them.", "structure": {"cell": {"a": 13.079, "b": 5.939, "c": 5.977, "beta": 116.97}, "sites": [["Cd", "4c", 0.1297, 0, 0.8697], ["Sn", "4c", 0.1256, 0.511, 0.3785], ["As", "2a", 0, 0.2561, 0], ["P", "2b", 0, 0.751, 0.5], ["P", "4c", 0.2505, 0.2596, 0.7409]], "relaxed_in": "r²SCAN+rVV10", "starting_structure": "a calculated one from the Open Quantum Materials Database"}, "values": {"host_band_gap_eV": 1.0, "stable_charges": [0, -1], "transition_levels": [{"charges": "0/-1", "above_valence_band_eV": 0.02, "below_conduction_band_eV": 0.98, "kind": "shallow acceptor"}]}, "ground_state": {"method": "r²SCAN+rVV10", "program": "our DFT code", "energy_above_hull_meV_per_atom": 2, "magnetic_order": "none"}, "notes_on_the_results": {"notes": ["VASP then ran DD-RSH-CAM on two of the defect's structures and on the perfect cell, with the atoms held. Those are the states that were stable in r²SCAN or might become so, and the hybrid hasn't tested any other charge. The valence-band top is the perfect cell's highest level, moved by r²SCAN's step from its k-point to the true top, and the gap of 1.0 eV is DD-RSH-CAM's by our DFT code. These values leave out spin–orbit coupling, which narrows the ground state's gap by 0.02 eV. DD-RSH-CAM's share of exact exchange falls from 100% at short range to 9% at long range, which is the inverse of the crystal's electronic permittivity, and is half way between at 0.4 Å.", "As the Fermi level rises through the gap, the defect's charge goes from 0 to −1. (0/−1) is shallow: no deeper state of its hole was found, and a hydrogen-like model with a calculated band mass of 0.35 free-electron masses binds it by roughly 0.024 eV. No positive state was found to be stable in the gap.", "Counting from the valence-band top, the study from r²SCAN+rVV10's energies, in HSE06's gap of 1.0 eV, has (0/−1) shallow, about 0.024 eV from the valence-band top by a hydrogen-like model.", "At a charge of −1, it has 2 Sn at 2.15 Å and 2 Cd at 2.25 Å, where P had 2 Sn at 2.52 Å and 2 Cd at 2.56 Å.", "In DD-RSH-CAM some of the charge is in a band at a charge of 0, so that state is left out.", "These further numbers aren't settled. A state at a charge of 0 isn't counted, since some of the charge is in a band. If it is counted, then by DD-RSH-CAM's own states, at 0 and −1, (0/−1) lies 0.07 eV above the valence-band top. The energy of so spread a hole depends on the cell. At its one k-point, the perfect crystal's highest filled level lies 0.21 eV below the valence-band top, and the hole gains up to 0.15 eV by exchange with itself.", "The remaining notes are on the crystal's structure and ground state.", "At its size, the gap in r²SCAN+rVV10 is typically 20 to 40% too narrow, by our tests, and can be under half the real one."]}, "run_times": {"this_property": ["Our DFT code, r²SCAN DFPT permittivity and Born charges with their ground state (8 atoms, 200 k-points, further k-points of its own for the field's response): 2.1 min on 16 vCPUs (AMD EPYC).", "Our DFT code, RPA@r²SCAN dielectric matrix at one q-point with its ground state (8 atoms, 4 k-points, 863 empty bands, 150 eV screening cutoff): 13 s on 16 vCPUs (AMD EPYC).", "Our DFT code, DD-RSH-CAM single point (8 atoms, 75 k-points): 55 s on 16 vCPUs (AMD EPYC).", "Our DFT code, r²SCAN single point, 2 runs (8 atoms): 12 s (48 k-points) and 27 s (200 k-points) on 4 vCPUs.", "Our DFT code, r²SCAN single point with band energies, 2 runs (8 atoms, 128 k-points): 17 s (bands at 5 k-points) and 34 s (bands at 194 k-points) on 4 vCPUs (Intel Xeon 6975P-C).", "Our DFT code, HSE06 single point (8 atoms, 75 k-points): 68 s on 16 vCPUs (AMD EPYC).", "Our DFT code, r²SCAN single point with band energies (8 atoms, 5×5×5 k-mesh, bands at 4 k-points): 10 s on 4 vCPUs (Intel Xeon 6975P-C).", "Our DFT code, r²SCAN DFPT Γ-point phonons, permittivity and Born charges with their ground state (8 atoms, 200 k-points, further k-points of its own for the field's response): 20 min on 4 vCPUs (Intel Xeon Platinum 8259CL).", "pydefect, finite-size charge corrections, 13 runs: 2 to 5 s each on 4 vCPUs, summing to 43 s.", "Its runs, timed or not, include those on the perfect crystal, and the semilocal search for the defect's structures."]}}